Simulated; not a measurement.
{"formula": "Sr3Rh2Ga", "space_group": "Pnma", "property": "electric field gradients and quadrupole couplings", "method": {"name": "r²SCAN", "program": "dft", "known_error": "In our tests on 74 crystals, 83 quadrupole couplings of various elements lay typically 10% from the measured ones, and within 25% four times in five, though small ones can be far off."}, "notes": ["The gradients are for atoms at rest. Vzz is the tensor's principal value of largest size. A coupling is the size of eQVzz/h, for the isotope's tabulated quadrupole moment Q (Stone, IAEA, INDC(NDS)-0833, 2021). A site's number counts its element's sites in the structure's order."], "caution": "Some of these results are doubtful; see the notes after them.", "structure": {"cell": {"a": 12.129, "b": 4.328, "c": 12.663}, "sites": [["Sr", "4c", 0.0709, 0.25, 0.1145], ["Sr", "4c", 0.1833, 0.25, 0.8085], ["Sr", "4c", 0.3777, 0.25, 0.0534], ["Rh", "4c", 0.2973, 0.25, 0.4759], ["Rh", "4c", 0.4473, 0.25, 0.814], ["Ga", "4c", 0.1331, 0.25, 0.3629]], "relaxed_in": "r²SCAN", "starting_structure": "a calculated one from the Alexandria database"}, "values": {"sites": {"Sr1": {"Vzz_1e21_V_per_m2": -3.08, "asymmetry": 0.58, "isotope": "87Sr", "quadrupole_coupling_size_MHz": 22.7, "highest_NQR_line_MHz": 3.68}, "Sr2": {"Vzz_1e21_V_per_m2": -3.86, "asymmetry": 0.95, "isotope": "87Sr", "quadrupole_coupling_size_MHz": 28.5, "highest_NQR_line_MHz": 4.38}, "Sr3": {"Vzz_1e21_V_per_m2": 6.53, "asymmetry": 0.52, "isotope": "87Sr", "quadrupole_coupling_size_MHz": 48.2, "highest_NQR_line_MHz": 7.85}, "Rh1": {"Vzz_1e21_V_per_m2": -1.09, "asymmetry": 0.13}, "Rh2": {"Vzz_1e21_V_per_m2": 3.17, "asymmetry": 0.68}, "Ga": {"Vzz_1e21_V_per_m2": 10.0, "asymmetry": 0.17, "Vzz_axis": "at 88° to its shortest bond (to Rh)", "isotope": "69Ga", "quadrupole_coupling_size_MHz": 41.3, "highest_NQR_line_MHz": 20.8}}}, "ground_state": {"method": "r²SCAN", "program": "dft", "energy_above_hull_meV_per_atom": 63, "magnetic_order": "none"}, "notes_on_the_results": {"notes": ["By Löwdin's projections, Ga's p orbital along the axis of Vzz holds 0.68 electrons, and the two across it 0.73 each on average. These counts move charge from anions to cations, so they compare only between sites with like neighbours, and to about 0.03 electron. In our tests an imbalance of under 0.2 electron followed the gradient poorly.", "At Sr1, Sr2, Sr3, Rh1 and Rh2, a coarser mesh of k-points may change the gradient by up to a quarter, or by 0.04 × 10²¹ V/m² where it is small.", "Where the asymmetry is near 1, Vzz's sign and axis say little."]}, "run_times": {"this_property": ["r²SCAN single point with electric field gradients, 2 runs (24 atoms): 51 s (144 k-points) and 67 s (288 k-points) on 16 vCPUs (Intel Xeon).", "r²SCAN single point (24 atoms, 144 k-points): 84 s on 16 vCPUs (Intel Xeon).", "Together these used 54 vCPU-minutes."]}}